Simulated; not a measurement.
{"film": "amorphous In–Si oxide (In:Si = 5:1)", "defect": "one H in an oxygen vacancy", "series": "Single H atoms in oxygen vacancies in amorphous In–Si oxide (In:Si = 5:1), from site to site", "method": "Plane-wave PAW DFT in our DFT code, at the one k-point (¼, ¼, ¼) and at the film's own fixed lattice. r²SCAN found the structures, with the middle of a smooth cutoff at 330 eV in the searches and then at 540 eV. HSE06, DD-PBE0 and HISS are single points at those structures, at 510 eV. DD-PBE0 has 1/ε∞ = 0.274 of exact exchange, by the film's calculated ε∞, and HISS is a double range-separated hybrid. An even number of electrons was relaxed without spin, and then tested for a lower magnetic state in r²SCAN, but in the hybrids only at saddles with a narrow gap. \"HSE06, relaxed\" is no single point, but has each structure converged again in HSE06. At each charge DFT relaxed starting structures about the site, and for a full shell that stayed there a learned potential proposed more. The lowest form at the site was taken, which needn't be the lowest in the cell. Where hops were searched, it then settled, step by step, into any lower minimum that it reaches with its electrons kept, either over less than 0.2 eV or, if that minimum is no hop away, by a way no higher than its lowest hop. Values are for the settled form unless they say otherwise. Only forms with the H on metal were searched, and a hydroxyl beside trapped electrons may lie lower, as one did by 1.1 eV in r²SCAN in a cell of amorphous SnO₂. Further electrons count as the defect's if a metal within 4.2 Å of the H has a good share of them, so their trap may be a new bond beside it. Some starts at −1 moved metals, an O or the H by 1 to 3 Å to make room for one, and how fast such a form arises is unknown. The learned potential followed up only the first round of those starts, and only where that gave a new or lower form. A formation energy has the Fermi level at the conduction edge, counts O from ½O₂ and H from ½H₂ at rest, and has Kumagai and Oba's correction for a charge's images. A level (q/q′) is the Fermi level at which those charges tie. Levels are counted from the same method's conduction edge in the perfect cell, with its atoms at rest, so a negative one is in the gap and a positive one in the band. That edge is at Γ, from a 2×2×2 mesh. Electrons that spread over more than a quarter of the atoms are the band's, and give no value. Atoms' shares and charges, lengths and harmonic wavenumbers are r²SCAN's. A free energy adds the ideal gas and three modes for each atom that comes or goes, and no other change in the film's vibrations or edges. To see whether the glass itself had relaxed, each full shell's form was undone, with any missing O put back in the best of up to 25 holes. A form one hop away wasn't, and may include such a gain. It's the end of one of the lowest few hops, and others may end lower. A metal counts as bonded to O and to H within 2.65 and 2.45 Å for In and 2.15 and 1.95 Å for Si. A bond to O is broken or made if it passes that by 0.15 Å on both sides. Coordinates are in Å from the O, the vacant site, the H or the middle of two H.", "film's_making": "The film is modelled by 6 cubic and periodic cells of 155 atoms, with no surface and no hydrogen of their own. They're fully oxidised (In at +3, Si at +4), so no cation dopes them, and they have no carriers. A learned potential cooled each from a melt, at 30 K/ps from 1,900 to 700 K, at no pressure. Its cations began mixed at random, and cells so small can't show whether they would separate. r²SCAN relaxed the cells to zero pressure, though a cube keeps a shear stress, mostly of 1 to 2 GPa, and aged them: it put a vacancy (neutral, and +2) or a proton at each O, or a hydride beside each metal atom, relaxed, undid that and relaxed again, and kept forms that were over 0.04 eV lower with no O–O or metal–metal bond. A wider search can still find lower ones. A sputtered or ALD film isn't made so, and its structure may differ.", "known_errors": "A random sample of defects was repeated, across some tens of amorphous oxides of In or Sn with various other cations. At the same structures, 34 r²SCAN levels differed in VASP by 0.03 eV, and 70 formation energies by 0.05 (root mean squares; 2 and 4% of the gap). From each method's conduction edge, 136 levels lay on average 0.53 eV higher in r²SCAN than in the RPA with G₀W₀'s edge, and 0.38 higher in HSE06 (20 and 14% of G₀W₀'s gap). DD-PBE0's and HISS's differed from the RPA's by 2 and 4% of it (root mean squares), though their gaps are 19 and 23% wider. None of those was a one-electron level, or that of a hydroxyl's own search. The following tests are of the same methods in amorphous In–Ga–Zn oxides, and not in this film. At 34 sites r²SCAN's search was repeated with twice the effort and another seed. Of their 60 forms, 49 kept their energy within 0.05 eV. Seven came out lower, by up to 0.4 eV (about 30% of r²SCAN's gap), and four higher, by up to 0.75. Forms in five compositions were relaxed again in cells eight times as large, in r²SCAN at the lower cutoff and with no new search. Some bare vacancies then gave their electrons to the band, and fell by 0.4 to 1.5 eV (30% of r²SCAN's gap or more), so the small cell can hold forms that a film wouldn't. They were all three neutral ones whose filled level lay within 0.3 eV of the conduction edge, three of 13 from there to 0.7, and seven of nine at +1 within 0.6, but none of 13 deeper forms. With electrons kept at the defect, 39 levels moved by 0.05 eV (root mean square; 4% of that gap), and 81 formation energies by 0.06, but 20 others, in which more than five atoms move over 0.5 Å, by 0.18 (15%). Those tests were made before starts that rearrange the film were added at −1. With about twice the starts, that form's energy then stayed within 0.05 eV at 11 of 16 sites, fell at two, by up to 0.7 eV (about half of r²SCAN's gap), and rose at three, by up to 0.5. In cells eight times as large, 20 forms with two electrons trapped beside one H were relaxed again too. Five of the nine whose filled level lay over r²SCAN's conduction edge or within 0.3 eV of it gave them to the band, but none of 11 deeper ones. With their electrons kept, their levels moved by 0.05 eV (root mean square; 3% of r²SCAN's gap).", "lab_check": "Nothing that this method gives for defects in this film has been checked against measurements. Against six measured amorphous oxides with Sn or Mg, HSE06's gaps were on average 31% too narrow, and HISS's and DD-PBE0's 12 and 15% off (root mean squares). What follows is of the same method in oxides of In, Ga and Zn alone. We found no measured thermodynamic level or formation energy of this defect in an amorphous film, so those and their trends with composition are unchecked. In crystalline ZnO, r²SCAN makes H on an O site a shallow donor, as is observed. Five of hydrogen's harmonic wavenumbers in crystalline ZnO and In₂O₃ were 5.3% from measured ones in r²SCAN (root mean square, with the stretches' anharmonicity taken out), which just misses our bar of 5%. This defect's two were 8% low and 5% high. HSE06's gap of amorphous InGaZnO₄ is 21% under measured ones, and DD-PBE0's and HISS's are 8 to 9% over.", "cell": {"atoms": "In50 Si10 O95", "side_Å": 12.71, "film's_density_g/cm³": 6.14}, "site": "cell 2, site 64 (In4), an O that was chosen at random, apart from its cell's others", "that_O_in_the_perfect_film": {"its_metals_(and_how_many_O_each_has)": "In at 2.18 Å (6 O), In at 2.20 Å (4 O), In at 2.20 Å (6 O), In at 2.26 Å (6 O)", "Bader_charge_e": -1.26, "electron's_potential_energy_over_the_mean_at_O_eV": -0.2, "atoms_within_3.5_Å_xyz": "O 0.00 0.00 0.00; In -1.54 0.09 1.54; In 0.43 2.11 -0.41; In 1.36 -1.33 1.11; In -0.14 -1.47 -1.71; O -1.14 1.78 -1.95; O 0.79 0.03 2.79; O -2.12 -1.86 0.82; O 0.66 0.14 -2.86; O 1.55 -2.40 -0.76; O 2.76 0.28 1.11; O -1.00 2.08 1.94; O -3.15 1.01 0.39"}, "cell's_gap_eV": {"r²SCAN": 1.44, "HSE06": 2.38, "DD-PBE0": 3.3, "HISS": 3.27, "HSE06, relaxed": 2.4}, "calculated_static_permittivity_in_the_correction": 13.7, "charges": [{"charge": "+1", "starting_structures": "28", "hydrogen_is": "H on metal", "hydrogen": [{"nearest_O_Å": 2.485, "its_metals": "In at 1.69 Å (3 O)", "Bader_charge_e": -0.31}], "has_settled_at_another_O_site": {"its_metals_(and_how_many_O_each_has)": "In at 2.07 Å (5 O), In at 2.09 Å (6 O), In at 2.16 Å (6 O)", "Bader_charge_e": -1.29, "electron's_potential_energy_over_the_mean_at_O_eV": 0.65}, "from_the_chosen_site_Å": 1.39, "film's_change": {"furthest_move": "O by 1.82 Å", "move_over_0.5_Å": "3 O and 2 In", "bonds_broken": "4 In–O", "bonds_made": "5 In–O"}, "atoms_within_3.5_Å_xyz": "H 0.00 0.00 0.00; In -0.05 1.39 -0.96; In -2.03 -0.79 1.15; O 2.14 -1.13 0.55; O -1.27 -2.13 -0.19; O 0.08 -1.05 2.28; O -1.76 1.11 1.75; In 0.63 -2.61 0.61; O -1.82 0.71 -2.27; O 1.63 1.38 -2.27; O 1.15 2.45 1.56; In 0.02 1.16 2.94; O -0.01 -0.99 -3.04; O -0.67 3.29 -0.73", "H's_wavenumbers_cm⁻¹": [1932, 547, 493], "formation_energy_eV": {"r²SCAN": 2.36, "HSE06": 2.18, "DD-PBE0": 2.56, "HISS": 2.61, "HSE06, relaxed": 2.24}, "of_which_the_images'_correction_in_r²SCAN_eV": 0.04, "formation_energy_at_the_chosen_site,_before_it_settles_eV": {"r²SCAN": 3.27, "HSE06": 3.13, "DD-PBE0": 3.52, "HISS": 3.65, "HSE06, relaxed": 3.17}, "to_add_for_a_free_energy_eV": {"for its O, against 0.2 bar of O₂": {"100 °C": -0.39}, "for its H, against 0.05 bar of H₂": {"100 °C": 0.29}, "note": "Those two gases can't be in equilibrium together. In H₂, water sets a far lower potential for O, which wasn't calculated."}}, {"charge": "0", "starting_structures": "12, of which 8 gave electrons to the conduction band", "hydrogen_is": "H on metal", "hydrogen": [{"nearest_O_Å": 2.728, "its_metals": "In at 1.77 Å (3 O), In at 2.13 Å (4 O)", "Bader_charge_e": -0.4}], "trapped_electrons": {"of_the_highest_filled_level": "In with 4 O has 18% (and gains 0.40 e), In with 5 O has 8% (and gains 0.16 e), In with 3 O has 5% (and gains 0.22 e)", "closest_of_those_metals": "In–In at 3.22 Å, against 3.25 in the perfect film"}, "from_the_chosen_site_Å": 0.86, "film's_change": {"furthest_move": "O by 1.51 Å", "move_over_0.5_Å": "3 O and 1 In", "bonds_broken": "3 In–O", "bonds_made": "3 In–O"}, "trapped_electrons'_Kohn–Sham_level_eV": {"r²SCAN": -0.09, "HSE06": -0.5, "DD-PBE0": -1.31, "HISS": -0.96, "HSE06, relaxed": -0.57}, "formation_energy_eV": {"r²SCAN": 4.84, "HSE06": 4.5, "DD-PBE0": 4.53, "HISS": 4.77, "HSE06, relaxed": 4.51}}, {"charge": "−1", "starting_structures": "100, of which 63 gave electrons to the conduction band, 6 trapped their charge elsewhere in the film and 2 went to another place or bonding", "hydrogen_is": "H on metal", "hydrogen": [{"nearest_O_Å": 2.616, "its_metals": "In at 1.74 Å (3 O), In at 2.23 Å (5 O)", "Bader_charge_e": -0.4}], "trapped_electrons": {"of_the_highest_filled_level": "In with 4 O has 20% (and gains 0.71 e), In with 5 O has 13% (and gains 0.41 e)", "closest_of_those_metals": "In–In at 2.85 Å, against 3.19 in the perfect film"}, "from_the_chosen_site_Å": 0.99, "film's_change": {"furthest_move": "O by 1.10 Å", "move_over_0.5_Å": "1 O", "bonds_broken": "1 In–O", "bonds_made": "1 In–O"}, "atoms_within_3.5_Å_xyz": "H 0.00 0.00 0.00; In 0.53 1.38 -0.91; In -1.56 -0.78 1.40; O 0.64 -0.94 2.35; O -1.24 1.13 2.01; In 1.25 -2.25 0.56; O -1.12 0.84 -2.35; O 2.69 -0.58 0.75; O -3.13 0.12 0.09; In 0.07 -2.68 -1.99; In 0.61 1.27 3.04; O -1.97 -2.66 0.52; O -0.03 3.30 -0.58; O 2.28 1.39 -2.04; O 0.65 -0.90 -3.20", "H's_wavenumbers_cm⁻¹": [1685, 625, 591], "trapped_electrons'_Kohn–Sham_level_eV": {"r²SCAN": -0.05, "HSE06": -0.57, "DD-PBE0": -1.39, "HISS": -1.07, "HSE06, relaxed": -0.7}, "formation_energy_eV": {"r²SCAN": 4.76, "HSE06": 4.3, "DD-PBE0": 3.94, "HISS": 4.26, "HSE06, relaxed": 4.26}, "of_which_the_images'_correction_in_r²SCAN_eV": 0.11, "to_add_for_a_free_energy_eV": {"for its O, against 0.2 bar of O₂": {"100 °C": -0.39}, "for its H, against 0.05 bar of H₂": {"100 °C": 0.29}, "note": "Those two gases can't be in equilibrium together. In H₂, water sets a far lower potential for O, which wasn't calculated."}}], "level_(+1/−1)_from_the_conduction_edge_eV": {"r²SCAN": 1.2, "HSE06": 1.06, "DD-PBE0": 0.69, "HISS": 0.83, "HSE06, relaxed": 1.01}, "stable_charge_at_the_conduction_edge,_before_any_hop": {"r²SCAN": "+1", "HSE06": "+1", "DD-PBE0": "+1", "HISS": "+1", "HSE06, relaxed": "+1"}, "those_methods_agree_on_it": true, "formation_energy_of_this_site's_vacancy_with_no_H,_before_any_settling_elsewhere,_by_charge_eV": {"0": {"r²SCAN": 3.95, "HSE06": 3.7, "DD-PBE0": 3.79, "HISS": 4.27, "HSE06, relaxed": 3.69}}, "energy_of_filling_it_from_H₂,_for_each_H,_with_electrons_at_the_conduction_edge_eV": {"from charge 0 to +1": {"r²SCAN": -0.68, "HSE06": -0.58, "DD-PBE0": -0.27, "HISS": -0.63, "HSE06, relaxed": -0.52}}, "notes": ["At charge +1, it settled outside the places or the bonding that were searched, and the values are for where it went.", "At charge +1, the film doesn't go back once the defect is undone, but in r²SCAN stays 0.11 eV over where it began.", "At charge 0, in r²SCAN, HSE06 and relaxed HSE06, the highest filled level lies over the conduction edge or within 0.6 eV of it, so in a larger cell the band may take its electrons.", "At charge −1, in r²SCAN, the highest filled level lies over the conduction edge or within 0.3 eV of it, so in a larger cell the band may take its electrons.", "At charge −1, a start whose charge was trapped further off, and so doesn't count as this defect's, lay 1.0 eV lower in the search."], "note_on_the_runs": "A run of rough relaxations has up to four, with the time of all and the steps of the longest.", "run_times": ["rough r²SCAN relaxations of a search, in our DFT code, 65 runs (155 atoms): 75 to 2,388 s each on 4 vCPUs (AMD EPYC, AMD EPYC 9755, Intel Xeon).", "relaxations with a learned potential, and not DFT, 2 runs (155 atoms): 7 to 8 s each on one shared H100.", "r²SCAN relaxation and single point, in our DFT code, 8 runs (155 atoms): 151 to 997 s each on 8 vCPUs (AMD EPYC, AMD EPYC 9755, Intel Xeon).", "single points in HSE06, DD-PBE0, HISS, with the search for lower states, in our DFT code, 7 runs (155 atoms): 37 to 157 s each on one H100.", "HSE06 relaxation and single point, in our DFT code, 7 runs (155 atoms): 21 to 67 s each on one H100.", "r²SCAN force constants by finite differences, in our DFT code, 3 runs (155 atoms): 179 to 269 s each on 8 vCPUs (AMD EPYC, AMD EPYC 9755).", "the molecule O₂ in each method, in our DFT code (2 atoms): 195 s on 8 vCPUs (AMD EPYC).", "the molecule H₂ in each method, in our DFT code (2 atoms): 158 s on 8 vCPUs (AMD EPYC).", "single points in r²SCAN, HSE06, DD-PBE0, HISS, with the search for lower states, in our DFT code (155 atoms): 157 s on one H100.", "single points in HSE06, with the search for lower states, in our DFT code (155 atoms): 50 s on one H100."]}